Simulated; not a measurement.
{"material": "amorphous P₀.₇Hf₀.₃O₂.₃₅ on GaN", "family": "amorphous insulators on GaN and silicon carbide", "design": {"channel": "GaN", "host": "P", "guest": "Hf", "share": 0.3, "nitrogen": 0}, "what": "one periodic stack of amorphous P₀.₇Hf₀.₃O₂.₃₅ and GaN(0001), with two interfaces", "formula": "Ga120Hf10H18N120O89P24", "method": "Quenched from the melt with the learned potential PET-MAD, and partly relaxed in r²SCAN with the channel's inner planes held. The barriers use this stack's line-up, HSE06 edges for the channel, and dielectric-dependent PBE0 edges for the vibrating glass. The channel is two mirrored halves, whose backs are capped with hydrogen and face each other across a gap.", "check_against_measurements": {"summary": "Barriers for holes were compared with 18 photoemission values from three groups, mostly of simple oxides on GaN. A change of insulator within one group's values was 0.63 eV off, against 1.03 eV for predicting no change, but among the metal oxides alone it was hardly better than predicting no change. Barriers for electrons failed the same check (1.6 eV off, no better than no change), and oxynitrides, the interface's own dipole and the other properties are unchecked.", "properties": {"barrier for holes": {"bar": "missed, with an error in a change of 0.63 eV, where 0.5 was allowed and predicting no change gives 1.03", "least_change_taken_as_resolved": "0.65 eV"}}, "failed": {"barrier for electrons": "an error in a change of 1.63 eV, against a bar of 0.50 and 1.60 for predicting no change"}}, "known_limit": "Against 12 measured cases on GaN and SiC, ten of this method's conduction edges were within about 0.8 eV, as often high as low. MgO's was about 3 eV too low, and that of an oxide of Al and Ti 1.5 eV too high. So a change in the barrier for electrons between insulators was no better than predicting none.", "caveats": ["By our own rule, a cell is partly crystallised if its cations' strongest Bragg peak is over half a perfect crystal's. Glassy ones have 0.15 to 0.4 of it, and some lie between.", "The hybrid's gaps of these glasses can miss those of real films by about 2 eV either way. Silica's is 9.9 eV against a measured 8.9 (Afanas'ev and Stesmans, 2000), and MgO's barriers on GaN are 2.3 eV for holes and 0.1 for electrons, against a measured 1.2 and 2.8 (Supardan and colleagues, 2019)."], "quench_ps": 13.8, "partly_crystallised": false, "strongest_bragg_peak_of_the_cations": 0.258, "barriers_ev": {"electrons": 4.181, "holes": 1.573}, "r2scan_gap_at_one_k_point_ev": 1.655, "largest_force_left_ev_angstrom": 0.028, "structure_from_learned_potential": {"lattice_angstrom": [[9.567, 5.524, 0.0], [-9.567, 5.524, 0.0], [0.0, 0.0, 47.656]], "sites_fractional": [["Ga", 0.9962, 0.4978, 0.5859], ["Ga", 0.1606, 0.8349, 0.5885], ["Ga", 0.9939, 0.9903, 0.5889], ["Ga", 0.1669, 0.3314, 0.5877], ["Ga", 0.3285, 0.6643, 0.5837], ["Ga", 0.3367, 0.1647, 0.5893], ["Ga", 0.4959, 0.4992, 0.5887], ["Ga", 0.6634, 0.8344, 0.5904], ["Ga", 0.4959, 0.9973, 0.5877], ["Ga", 0.6648, 0.3307, 0.587], ["Ga", 0.835, 0.6597, 0.5925], ["Ga", 0.8323, 0.167, 0.5883], ["N", 0.1609, 0.668, 0.5745], ["N", 0.3304, 0.9959, 0.5749], ["N", 0.1646, 0.1604, 0.5768], ["N", 0.3311, 0.4975, 0.5738], ["N", 0.4989, 0.8313, 0.5747], ["N", 0.4998, 0.3356, 0.5752], ["N", 0.6677, 0.6675, 0.5787], ["N", 0.8307, 0.9991, 0.5766], ["N", 0.6631, 0.1613, 0.5746], ["N", 0.8297, 0.4968, 0.5738], ["N", 0.9927, 0.826, 0.5745], ["N", 0.0009, 0.3307, 0.5746], ["Ga", 0.1649, 0.6675, 0.5335], ["Ga", 0.3327, 0.9993, 0.5341], ["Ga", 0.1664, 0.165, 0.5349], ["Ga", 0.3333, 0.4989, 0.5333], ["Ga", 0.5012, 0.834, 0.5338], ["Ga", 0.5001, 0.3337, 0.5342], ["Ga", 0.668, 0.6671, 0.5357], ["Ga", 0.8331, 0.9998, 0.5348], ["Ga", 0.6664, 0.1661, 0.5339], ["Ga", 0.8326, 0.5006, 0.5338], ["Ga", 0.9985, 0.8315, 0.5343], ["Ga", 0.0002, 0.3328, 0.5338], ["N", 0.0, 0.5, 0.5208], ["N", 0.1667, 0.8333, 0.5208], ["N", 0.0, 0.0, 0.5208], ["N", 0.1667, 0.3333, 0.5208], ["N", 0.3333, 0.6667, 0.5208], ["N", 0.3333, 0.1667, 0.5208], ["N", 0.5, 0.5, 0.5208], ["N", 0.6667, 0.8333, 0.5208], ["N", 0.5, 0.0, 0.5208], ["N", 0.6667, 0.3333, 0.5208], ["N", 0.8333, 0.6667, 0.5208], ["N", 0.8333, 0.1667, 0.5208], ["Ga", 0.0, 0.5, 0.4798], ["Ga", 0.1667, 0.8333, 0.4798], ["Ga", 0.0, 0.0, 0.4798], ["Ga", 0.1667, 0.3333, 0.4798], ["Ga", 0.3333, 0.6667, 0.4798], ["Ga", 0.3333, 0.1667, 0.4798], ["Ga", 0.5, 0.5, 0.4798], ["Ga", 0.6667, 0.8333, 0.4798], ["Ga", 0.5, 0.0, 0.4798], ["Ga", 0.6667, 0.3333, 0.4798], ["Ga", 0.8333, 0.6667, 0.4798], ["Ga", 0.8333, 0.1667, 0.4798], ["N", 0.1667, 0.6667, 0.4663], ["N", 0.3333, 1.0, 0.4663], ["N", 0.1667, 0.1667, 0.4663], ["N", 0.3333, 0.5, 0.4663], ["N", 0.5, 0.8333, 0.4663], ["N", 0.5, 0.3333, 0.4663], ["N", 0.6667, 0.6667, 0.4663], ["N", 0.8333, 1.0, 0.4663], ["N", 0.6667, 0.1667, 0.4663], ["N", 0.8333, 0.5, 0.4663], ["N", 0.0, 0.8333, 0.4663], ["N", 1.0, 0.3333, 0.4663], ["Ga", 0.1667, 0.6667, 0.4253], ["Ga", 0.3333, 1.0, 0.4253], ["Ga", 0.1667, 0.1667, 0.4253], ["Ga", 0.3333, 0.5, 0.4253], ["Ga", 0.5, 0.8333, 0.4253], ["Ga", 0.5, 0.3333, 0.4253], ["Ga", 0.6667, 0.6667, 0.4253], ["Ga", 0.8333, 1.0, 0.4253], ["Ga", 0.6667, 0.1667, 0.4253], ["Ga", 0.8333, 0.5, 0.4253], ["Ga", 0.0, 0.8333, 0.4253], ["Ga", 1.0, 0.3333, 0.4253], ["N", 0.0, 0.5, 0.4118], ["N", 0.1667, 0.8333, 0.4118], ["N", 0.0, 0.0, 0.4118], ["N", 0.1667, 0.3333, 0.4118], ["N", 0.3333, 0.6667, 0.4118], ["N", 0.3333, 0.1667, 0.4118], ["N", 0.5, 0.5, 0.4118], ["N", 0.6667, 0.8333, 0.4118], ["N", 0.5, 0.0, 0.4118], ["N", 0.6667, 0.3333, 0.4118], ["N", 0.8333, 0.6667, 0.4118], ["N", 0.8333, 0.1667, 0.4118], ["Ga", 0.0, 0.5, 0.3708], ["Ga", 0.1667, 0.8333, 0.3708], ["Ga", 0.0, 0.0, 0.3708], ["Ga", 0.1667, 0.3333, 0.3708], ["Ga", 0.3333, 0.6667, 0.3708], ["Ga", 0.3333, 0.1667, 0.3708], ["Ga", 0.5, 0.5, 0.3708], ["Ga", 0.6667, 0.8333, 0.3708], ["Ga", 0.5, 0.0, 0.3708], ["Ga", 0.6667, 0.3333, 0.3708], ["Ga", 0.8333, 0.6667, 0.3708], ["Ga", 0.8333, 0.1667, 0.3708], ["N", 0.1667, 0.6667, 0.3573], ["N", 0.3333, 1.0, 0.3573], ["N", 0.1667, 0.1667, 0.3573], ["N", 0.3333, 0.5, 0.3573], ["N", 0.5, 0.8333, 0.3573], ["N", 0.5, 0.3333, 0.3573], ["N", 0.6667, 0.6667, 0.3573], ["N", 0.8333, 1.0, 0.3573], ["N", 0.6667, 0.1667, 0.3573], ["N", 0.8333, 0.5, 0.3573], ["N", 0.0, 0.8333, 0.3573], ["N", 1.0, 0.3333, 0.3573], ["H", 0.3333, 1.0, 0.3359], ["H", 0.1667, 0.1667, 0.3359], ["H", 0.3333, 0.5, 0.3359], ["H", 0.5, 0.8333, 0.3359], ["H", 0.6667, 0.6667, 0.3359], ["H", 0.6667, 0.1667, 0.3359], ["H", 0.8333, 0.5, 0.3359], ["H", 0.0, 0.8333, 0.3359], ["H", 1.0, 0.3333, 0.3359], ["Ga", 0.0003, 0.5089, 0.001], ["Ga", 0.1732, 0.8539, 1.0], ["Ga", 0.9941, 0.9913, 0.9966], ["Ga", 0.1461, 0.3209, 0.0004], ["Ga", 0.3316, 0.667, 0.0019], ["Ga", 0.3386, 0.1732, 0.0018], ["Ga", 0.494, 0.5008, 0.9991], ["Ga", 0.6617, 0.8394, 0.9955], ["Ga", 0.4945, 0.9935, 0.9988], ["Ga", 0.6729, 0.3329, 0.9993], ["Ga", 0.8359, 0.6693, 0.0028], ["Ga", 0.8481, 0.1708, 0.9994], ["N", 0.1673, 0.6783, 0.0117], ["N", 0.3395, 0.0093, 0.0152], ["N", 0.162, 0.163, 0.0121], ["N", 0.3215, 0.491, 0.013], ["N", 0.4978, 0.8309, 0.0145], ["N", 0.5086, 0.3412, 0.0125], ["N", 0.6644, 0.6705, 0.0108], ["N", 0.8323, 0.9978, 0.012], ["N", 0.6699, 0.1625, 0.0108], ["N", 0.8312, 0.5002, 0.0143], ["N", 0.0008, 0.8367, 0.0149], ["N", 0.9976, 0.3438, 0.0155], ["Ga", 0.1668, 0.6689, 0.054], ["Ga", 0.3344, 0.0006, 0.0551], ["Ga", 0.1651, 0.1651, 0.0538], ["Ga", 0.3314, 0.4982, 0.0542], ["Ga", 0.5009, 0.8337, 0.0544], ["Ga", 0.5019, 0.3349, 0.0541], ["Ga", 0.6659, 0.6683, 0.0533], ["Ga", 0.833, 0.9987, 0.0533], ["Ga", 0.667, 0.1652, 0.0533], ["Ga", 0.8329, 0.4995, 0.0549], ["Ga", 0.001, 0.8352, 0.0549], ["Ga", 0.9996, 0.3343, 0.0554], ["N", 0.0, 0.5, 0.0679], ["N", 0.1667, 0.8333, 0.0679], ["N", 0.0, 0.0, 0.0679], ["N", 0.1667, 0.3333, 0.0679], ["N", 0.3333, 0.6667, 0.0679], ["N", 0.3333, 0.1667, 0.0679], ["N", 0.5, 0.5, 0.0679], ["N", 0.6667, 0.8333, 0.0679], ["N", 0.5, 0.0, 0.0679], ["N", 0.6667, 0.3333, 0.0679], ["N", 0.8333, 0.6667, 0.0679], ["N", 0.8333, 0.1667, 0.0679], ["Ga", 0.0, 0.5, 0.109], ["Ga", 0.1667, 0.8333, 0.109], ["Ga", 0.0, 0.0, 0.109], ["Ga", 0.1667, 0.3333, 0.109], ["Ga", 0.3333, 0.6667, 0.109], ["Ga", 0.3333, 0.1667, 0.109], ["Ga", 0.5, 0.5, 0.109], ["Ga", 0.6667, 0.8333, 0.109], ["Ga", 0.5, 0.0, 0.109], ["Ga", 0.6667, 0.3333, 0.109], ["Ga", 0.8333, 0.6667, 0.109], ["Ga", 0.8333, 0.1667, 0.109], ["N", 0.1667, 0.6667, 0.1224], ["N", 0.3333, 1.0, 0.1224], ["N", 0.1667, 0.1667, 0.1224], ["N", 0.3333, 0.5, 0.1224], ["N", 0.5, 0.8333, 0.1224], ["N", 0.5, 0.3333, 0.1224], ["N", 0.6667, 0.6667, 0.1224], ["N", 0.8333, 1.0, 0.1224], ["N", 0.6667, 0.1667, 0.1224], ["N", 0.8333, 0.5, 0.1224], ["N", 0.0, 0.8333, 0.1224], ["N", 1.0, 0.3333, 0.1224], ["Ga", 0.1667, 0.6667, 0.1635], ["Ga", 0.3333, 1.0, 0.1635], ["Ga", 0.1667, 0.1667, 0.1635], ["Ga", 0.3333, 0.5, 0.1635], ["Ga", 0.5, 0.8333, 0.1635], ["Ga", 0.5, 0.3333, 0.1635], ["Ga", 0.6667, 0.6667, 0.1635], ["Ga", 0.8333, 1.0, 0.1635], ["Ga", 0.6667, 0.1667, 0.1635], ["Ga", 0.8333, 0.5, 0.1635], ["Ga", 0.0, 0.8333, 0.1635], ["Ga", 1.0, 0.3333, 0.1635], ["N", 0.0, 0.5, 0.1769], ["N", 0.1667, 0.8333, 0.1769], ["N", 0.0, 0.0, 0.1769], ["N", 0.1667, 0.3333, 0.1769], ["N", 0.3333, 0.6667, 0.1769], ["N", 0.3333, 0.1667, 0.1769], ["N", 0.5, 0.5, 0.1769], ["N", 0.6667, 0.8333, 0.1769], ["N", 0.5, 0.0, 0.1769], ["N", 0.6667, 0.3333, 0.1769], ["N", 0.8333, 0.6667, 0.1769], ["N", 0.8333, 0.1667, 0.1769], ["Ga", 0.0, 0.5, 0.218], ["Ga", 0.1667, 0.8333, 0.218], ["Ga", 0.0, 0.0, 0.218], ["Ga", 0.1667, 0.3333, 0.218], ["Ga", 0.3333, 0.6667, 0.218], ["Ga", 0.3333, 0.1667, 0.218], ["Ga", 0.5, 0.5, 0.218], ["Ga", 0.6667, 0.8333, 0.218], ["Ga", 0.5, 0.0, 0.218], ["Ga", 0.6667, 0.3333, 0.218], ["Ga", 0.8333, 0.6667, 0.218], ["Ga", 0.8333, 0.1667, 0.218], ["N", 0.1667, 0.6667, 0.2314], ["N", 0.3333, 1.0, 0.2314], ["N", 0.1667, 0.1667, 0.2314], ["N", 0.3333, 0.5, 0.2314], ["N", 0.5, 0.8333, 0.2314], ["N", 0.5, 0.3333, 0.2314], ["N", 0.6667, 0.6667, 0.2314], ["N", 0.8333, 1.0, 0.2314], ["N", 0.6667, 0.1667, 0.2314], ["N", 0.8333, 0.5, 0.2314], ["N", 0.0, 0.8333, 0.2314], ["N", 1.0, 0.3333, 0.2314], ["H", 0.3333, 1.0, 0.2528], ["H", 0.1667, 0.1667, 0.2528], ["H", 0.3333, 0.5, 0.2528], ["H", 0.5, 0.8333, 0.2528], ["H", 0.6667, 0.6667, 0.2528], ["H", 0.6667, 0.1667, 0.2528], ["H", 0.8333, 0.5, 0.2528], ["H", 0.0, 0.8333, 0.2528], ["H", 1.0, 0.3333, 0.2528], ["O", 0.616, 0.9171, 0.796], ["O", 0.1584, 0.9642, 0.9685], ["O", 0.2273, 0.8027, 0.729], ["O", 0.3046, 0.5241, 0.6637], ["O", 0.1176, 0.9312, 0.8369], ["O", 0.0979, 0.7197, 0.813], ["P", 0.0886, 0.0208, 0.7767], ["P", 0.0552, 0.9069, 0.6453], ["O", 0.4949, 0.2533, 0.7702], ["O", 0.4562, 0.6645, 0.8114], ["O", 0.6091, 0.1453, 0.8598], ["O", 0.4896, 0.972, 0.6268], ["O", 0.3373, 0.6492, 0.9631], ["O", 0.649, 0.679, 0.8517], ["P", 0.2926, 0.651, 0.6527], ["O", 0.9486, 0.9778, 0.7872], ["P", 0.9875, 0.3247, 0.8133], ["P", 0.9109, 0.5075, 0.732], ["O", 0.8417, 0.1997, 0.6275], ["O", 0.2641, 0.257, 0.8555], ["O", 0.7012, 0.3193, 0.6243], ["O", 0.8497, 0.3765, 0.6667], ["O", 0.8943, 0.8958, 0.9603], ["Hf", 0.1627, 0.7478, 0.7712], ["O", 0.8896, 0.306, 0.9264], ["O", 0.112, 0.3178, 0.8859], ["O", 0.3471, 0.0041, 0.8693], ["P", 0.3687, 0.5484, 0.9445], ["Hf", 0.3092, 0.2849, 0.7562], ["O", 0.3961, 0.0494, 0.8056], ["O", 0.1857, 0.3699, 0.7407], ["O", 0.9798, 0.4069, 0.7359], ["O", 0.3369, 0.3228, 0.6665], ["P", 0.3248, 0.4137, 0.645], ["O", 0.9683, 0.4438, 0.8176], ["O", 0.9508, 0.9216, 0.6256], ["P", 0.4905, 0.0037, 0.8706], ["O", 0.1432, 0.136, 0.9364], ["O", 0.8549, 0.6185, 0.6284], ["Hf", 0.5636, 0.2559, 0.7245], ["O", 0.486, 0.9025, 0.848], ["O", 0.6231, 0.8671, 0.9598], ["O", 0.903, 0.0633, 0.9042], ["O", 0.5157, 0.6968, 0.7655], ["O", 0.7523, 0.9875, 0.8597], ["O", 0.1766, 0.5637, 0.7678], ["O", 0.3983, 0.0573, 0.7326], ["O", 0.9102, 0.6801, 0.9666], ["Hf", 0.6678, 0.0582, 0.8272], ["O", 0.7123, 0.9248, 0.7111], ["O", 0.725, 0.3344, 0.9607], ["O", 0.2614, 0.7599, 0.9184], ["O", 0.6288, 0.0135, 0.6704], ["O", 0.9886, 0.7972, 0.6683], ["O", 0.1179, 0.3362, 0.8319], ["Hf", 0.3634, 0.1499, 0.6641], ["O", 0.8886, 0.7117, 0.8365], ["P", 0.7305, 0.544, 0.9117], ["P", 0.8769, 0.0054, 0.8749], ["O", 0.3766, 0.4441, 0.7841], ["O", 0.9715, 0.616, 0.755], ["O", 0.0128, 0.8202, 0.9222], ["P", 0.5159, 0.2011, 0.7987], ["O", 0.7994, 0.6107, 0.8822], ["O", 0.6682, 0.1351, 0.7173], ["O", 0.2911, 0.6488, 0.6214], ["P", 0.7873, 0.7111, 0.8599], ["O", 0.6525, 0.1992, 0.8002], ["O", 0.9925, 0.2111, 0.9706], ["O", 0.1282, 0.9054, 0.774], ["O", 0.7585, 0.6796, 0.9293], ["O", 0.4577, 0.4979, 0.6273], ["O", 0.4901, 0.2819, 0.8223], ["O", 0.8457, 0.5054, 0.9213], ["O", 0.9898, 0.4916, 0.9618], ["O", 0.0875, 0.733, 0.866], ["O", 0.5401, 0.2439, 0.6841], ["O", 0.1695, 0.6512, 0.6653], ["P", 0.9045, 0.7801, 0.9453], ["O", 0.2127, 0.1423, 0.7963], ["P", 0.8344, 0.3299, 0.6365], ["O", 0.4174, 0.9395, 0.9643], ["O", 0.2253, 0.418, 0.9389], ["P", 0.1305, 0.2612, 0.8588], ["Hf", 0.0422, 0.2432, 0.9288], ["O", 0.3646, 0.2016, 0.9632], ["P", 0.632, 0.9937, 0.7062], ["O", 0.9457, 0.574, 0.7032], ["Hf", 0.9611, 0.6024, 0.6603], ["P", 0.5082, 0.5827, 0.7897], ["P", 0.242, 0.086, 0.9469], ["Hf", 0.4634, 0.8408, 0.9357], ["O", 0.1941, 0.3402, 0.6265], ["O", 0.1487, 0.0488, 0.6581], ["O", 0.5153, 0.969, 0.9003], ["P", 0.5563, 0.912, 0.6461], ["O", 0.5868, 0.4327, 0.9114], ["O", 0.2897, 0.04, 0.9214], ["O", 0.4625, 0.5072, 0.9609], ["O", 0.4303, 0.3296, 0.725], ["O", 0.1368, 0.1006, 0.7483], ["O", 0.4343, 0.78, 0.662], ["O", 0.1426, 0.8573, 0.6269], ["Hf", 0.298, 0.1161, 0.8332], ["P", 0.4851, 0.7821, 0.7886], ["O", 0.3675, 0.8072, 0.7818], ["O", 0.3963, 0.1693, 0.6245], ["P", 0.3442, 0.9279, 0.7145], ["O", 0.7559, 0.4128, 0.7354], ["O", 0.4403, 0.6422, 0.9198], ["P", 0.1, 0.419, 0.7562], ["O", 0.0305, 0.3115, 0.7815], ["O", 0.6428, 0.864, 0.6296], ["O", 0.3138, 0.9584, 0.6848], ["O", 0.0112, 0.1008, 0.8563], ["O", 0.6398, 0.5865, 0.794], ["Hf", 0.1885, 0.8556, 0.9003], ["O", 0.9731, 0.4633, 0.6245], ["P", 0.8607, 0.4043, 0.9437], ["O", 0.873, 0.1777, 0.8196], ["O", 0.4675, 0.8912, 0.7121], ["O", 0.8784, 0.8622, 0.8751], ["P", 0.055, 0.7728, 0.8376]]}, "structure_after_r2scan": {"lattice_angstrom": [[9.567, 5.524, 0.0], [-9.567, 5.524, 0.0], [0.0, 0.0, 47.656]], "sites_fractional": [["Ga", 0.9986, 0.4982, 0.5861], ["Ga", 0.163, 0.8349, 0.5888], ["Ga", 0.9972, 0.9911, 0.5896], ["Ga", 0.1697, 0.3315, 0.5882], ["Ga", 0.3306, 0.6646, 0.5841], ["Ga", 0.3402, 0.1654, 0.5895], ["Ga", 0.4982, 0.4997, 0.5889], ["Ga", 0.6656, 0.8343, 0.5905], ["Ga", 0.4981, 0.9974, 0.5885], ["Ga", 0.6665, 0.3305, 0.5877], ["Ga", 0.8373, 0.6593, 0.5928], ["Ga", 0.8346, 0.1677, 0.5888], ["N", 0.1631, 0.6682, 0.5747], ["N", 0.3329, 0.996, 0.5751], ["N", 0.1674, 0.1609, 0.5769], ["N", 0.333, 0.498, 0.5739], ["N", 0.5008, 0.8317, 0.5749], ["N", 0.5027, 0.3367, 0.5752], ["N", 0.6698, 0.6679, 0.5786], ["N", 0.8336, 0.9996, 0.577], ["N", 0.6651, 0.1613, 0.575], ["N", 0.8317, 0.4965, 0.574], ["N", 0.9951, 0.8267, 0.5749], ["N", 0.0035, 0.331, 0.5749], ["Ga", 0.1652, 0.6676, 0.5337], ["Ga", 0.3332, 0.9993, 0.5343], ["Ga", 0.1668, 0.1651, 0.5351], ["Ga", 0.3334, 0.4989, 0.5335], ["Ga", 0.5014, 0.8343, 0.534], ["Ga", 0.5006, 0.334, 0.5344], ["Ga", 0.6683, 0.6671, 0.5358], ["Ga", 0.8336, 0.0, 0.535], ["Ga", 0.6664, 0.166, 0.5342], ["Ga", 0.8327, 0.5005, 0.534], ["Ga", 0.9987, 0.8315, 0.5346], ["Ga", 0.0006, 0.3328, 0.534], ["N", 0.0, 0.5, 0.5208], ["N", 0.1667, 0.8333, 0.5208], ["N", 0.0, 0.0, 0.5208], ["N", 0.1667, 0.3333, 0.5208], ["N", 0.3333, 0.6667, 0.5208], ["N", 0.3333, 0.1667, 0.5208], ["N", 0.5, 0.5, 0.5208], ["N", 0.6667, 0.8333, 0.5208], ["N", 0.5, 0.0, 0.5208], ["N", 0.6667, 0.3333, 0.5208], ["N", 0.8333, 0.6667, 0.5208], ["N", 0.8333, 0.1667, 0.5208], ["Ga", 0.0, 0.5, 0.4798], ["Ga", 0.1667, 0.8333, 0.4798], ["Ga", 0.0, 0.0, 0.4798], ["Ga", 0.1667, 0.3333, 0.4798], ["Ga", 0.3333, 0.6667, 0.4798], ["Ga", 0.3333, 0.1667, 0.4798], ["Ga", 0.5, 0.5, 0.4798], ["Ga", 0.6667, 0.8333, 0.4798], ["Ga", 0.5, 0.0, 0.4798], ["Ga", 0.6667, 0.3333, 0.4798], ["Ga", 0.8333, 0.6667, 0.4798], ["Ga", 0.8333, 0.1667, 0.4798], ["N", 0.1667, 0.6667, 0.4663], ["N", 0.3333, 1.0, 0.4663], ["N", 0.1667, 0.1667, 0.4663], ["N", 0.3333, 0.5, 0.4663], ["N", 0.5, 0.8333, 0.4663], ["N", 0.5, 0.3333, 0.4663], ["N", 0.6667, 0.6667, 0.4663], ["N", 0.8333, 1.0, 0.4663], ["N", 0.6667, 0.1667, 0.4663], ["N", 0.8333, 0.5, 0.4663], ["N", 0.0, 0.8333, 0.4663], ["N", 1.0, 0.3333, 0.4663], ["Ga", 0.1667, 0.6667, 0.4253], ["Ga", 0.3333, 1.0, 0.4253], ["Ga", 0.1667, 0.1667, 0.4253], ["Ga", 0.3333, 0.5, 0.4253], ["Ga", 0.5, 0.8333, 0.4253], ["Ga", 0.5, 0.3333, 0.4253], ["Ga", 0.6667, 0.6667, 0.4253], ["Ga", 0.8333, 1.0, 0.4253], ["Ga", 0.6667, 0.1667, 0.4253], ["Ga", 0.8333, 0.5, 0.4253], ["Ga", 0.0, 0.8333, 0.4253], ["Ga", 1.0, 0.3333, 0.4253], ["N", 0.0, 0.5, 0.4118], ["N", 0.1667, 0.8333, 0.4118], ["N", 0.0, 0.0, 0.4118], ["N", 0.1667, 0.3333, 0.4118], ["N", 0.3333, 0.6667, 0.4118], ["N", 0.3333, 0.1667, 0.4118], ["N", 0.5, 0.5, 0.4118], ["N", 0.6667, 0.8333, 0.4118], ["N", 0.5, 0.0, 0.4118], ["N", 0.6667, 0.3333, 0.4118], ["N", 0.8333, 0.6667, 0.4118], ["N", 0.8333, 0.1667, 0.4118], ["Ga", 0.0, 0.5, 0.3708], ["Ga", 0.1667, 0.8333, 0.3708], ["Ga", 0.0, 0.0, 0.3708], ["Ga", 0.1667, 0.3333, 0.3708], ["Ga", 0.3333, 0.6667, 0.3708], ["Ga", 0.3333, 0.1667, 0.3708], ["Ga", 0.5, 0.5, 0.3708], ["Ga", 0.6667, 0.8333, 0.3708], ["Ga", 0.5, 0.0, 0.3708], ["Ga", 0.6667, 0.3333, 0.3708], ["Ga", 0.8333, 0.6667, 0.3708], ["Ga", 0.8333, 0.1667, 0.3708], ["N", 0.1667, 0.6667, 0.3573], ["N", 0.3333, 1.0, 0.3573], ["N", 0.1667, 0.1667, 0.3573], ["N", 0.3333, 0.5, 0.3573], ["N", 0.5, 0.8333, 0.3573], ["N", 0.5, 0.3333, 0.3573], ["N", 0.6667, 0.6667, 0.3573], ["N", 0.8333, 1.0, 0.3573], ["N", 0.6667, 0.1667, 0.3573], ["N", 0.8333, 0.5, 0.3573], ["N", 0.0, 0.8333, 0.3573], ["N", 1.0, 0.3333, 0.3573], ["H", 0.3333, 1.0, 0.3359], ["H", 0.1667, 0.1667, 0.3359], ["H", 0.3333, 0.5, 0.3359], ["H", 0.5, 0.8333, 0.3359], ["H", 0.6667, 0.6667, 0.3359], ["H", 0.6667, 0.1667, 0.3359], ["H", 0.8333, 0.5, 0.3359], ["H", 0.0, 0.8333, 0.3359], ["H", 1.0, 0.3333, 0.3359], ["Ga", 0.0005, 0.508, 0.001], ["Ga", 0.174, 0.8535, 0.0001], ["Ga", 0.9953, 0.9915, 0.9965], ["Ga", 0.1469, 0.3212, 0.0002], ["Ga", 0.3324, 0.667, 0.0022], ["Ga", 0.3386, 0.1733, 0.0021], ["Ga", 0.495, 0.5008, 0.9995], ["Ga", 0.6631, 0.8391, 0.9961], ["Ga", 0.495, 0.993, 0.9991], ["Ga", 0.6736, 0.333, 0.9992], ["Ga", 0.8369, 0.6693, 0.0028], ["Ga", 0.8486, 0.1701, 0.9996], ["N", 0.1675, 0.6776, 0.0119], ["N", 0.3399, 0.0094, 0.0153], ["N", 0.1624, 0.1633, 0.0124], ["N", 0.3224, 0.4911, 0.0132], ["N", 0.4987, 0.8308, 0.0147], ["N", 0.5094, 0.341, 0.0127], ["N", 0.6656, 0.67, 0.0112], ["N", 0.8337, 0.9977, 0.0124], ["N", 0.6707, 0.1628, 0.0108], ["N", 0.8319, 0.5001, 0.0143], ["N", 0.0016, 0.8366, 0.0149], ["N", 0.9984, 0.3436, 0.0156], ["Ga", 0.1667, 0.6688, 0.054], ["Ga", 0.3344, 0.0007, 0.0551], ["Ga", 0.1649, 0.1653, 0.0538], ["Ga", 0.3312, 0.498, 0.0543], ["Ga", 0.501, 0.8338, 0.0546], ["Ga", 0.5022, 0.335, 0.0541], ["Ga", 0.6661, 0.6683, 0.0533], ["Ga", 0.8332, 0.9987, 0.0534], ["Ga", 0.6671, 0.1653, 0.0532], ["Ga", 0.8329, 0.4995, 0.0549], ["Ga", 0.001, 0.8351, 0.0549], ["Ga", 0.9999, 0.3345, 0.0554], ["N", 0.0, 0.5, 0.0679], ["N", 0.1667, 0.8333, 0.0679], ["N", 0.0, 0.0, 0.0679], ["N", 0.1667, 0.3333, 0.0679], ["N", 0.3333, 0.6667, 0.0679], ["N", 0.3333, 0.1667, 0.0679], ["N", 0.5, 0.5, 0.0679], ["N", 0.6667, 0.8333, 0.0679], ["N", 0.5, 0.0, 0.0679], ["N", 0.6667, 0.3333, 0.0679], ["N", 0.8333, 0.6667, 0.0679], ["N", 0.8333, 0.1667, 0.0679], ["Ga", 0.0, 0.5, 0.109], ["Ga", 0.1667, 0.8333, 0.109], ["Ga", 0.0, 0.0, 0.109], ["Ga", 0.1667, 0.3333, 0.109], ["Ga", 0.3333, 0.6667, 0.109], ["Ga", 0.3333, 0.1667, 0.109], ["Ga", 0.5, 0.5, 0.109], ["Ga", 0.6667, 0.8333, 0.109], ["Ga", 0.5, 0.0, 0.109], ["Ga", 0.6667, 0.3333, 0.109], ["Ga", 0.8333, 0.6667, 0.109], ["Ga", 0.8333, 0.1667, 0.109], ["N", 0.1667, 0.6667, 0.1224], ["N", 0.3333, 1.0, 0.1224], ["N", 0.1667, 0.1667, 0.1224], ["N", 0.3333, 0.5, 0.1224], ["N", 0.5, 0.8333, 0.1224], ["N", 0.5, 0.3333, 0.1224], ["N", 0.6667, 0.6667, 0.1224], ["N", 0.8333, 1.0, 0.1224], ["N", 0.6667, 0.1667, 0.1224], ["N", 0.8333, 0.5, 0.1224], ["N", 0.0, 0.8333, 0.1224], ["N", 1.0, 0.3333, 0.1224], ["Ga", 0.1667, 0.6667, 0.1635], ["Ga", 0.3333, 1.0, 0.1635], ["Ga", 0.1667, 0.1667, 0.1635], ["Ga", 0.3333, 0.5, 0.1635], ["Ga", 0.5, 0.8333, 0.1635], ["Ga", 0.5, 0.3333, 0.1635], ["Ga", 0.6667, 0.6667, 0.1635], ["Ga", 0.8333, 1.0, 0.1635], ["Ga", 0.6667, 0.1667, 0.1635], ["Ga", 0.8333, 0.5, 0.1635], ["Ga", 0.0, 0.8333, 0.1635], ["Ga", 1.0, 0.3333, 0.1635], ["N", 0.0, 0.5, 0.1769], ["N", 0.1667, 0.8333, 0.1769], ["N", 0.0, 0.0, 0.1769], ["N", 0.1667, 0.3333, 0.1769], ["N", 0.3333, 0.6667, 0.1769], ["N", 0.3333, 0.1667, 0.1769], ["N", 0.5, 0.5, 0.1769], ["N", 0.6667, 0.8333, 0.1769], ["N", 0.5, 0.0, 0.1769], ["N", 0.6667, 0.3333, 0.1769], ["N", 0.8333, 0.6667, 0.1769], ["N", 0.8333, 0.1667, 0.1769], ["Ga", 0.0, 0.5, 0.218], ["Ga", 0.1667, 0.8333, 0.218], ["Ga", 0.0, 0.0, 0.218], ["Ga", 0.1667, 0.3333, 0.218], ["Ga", 0.3333, 0.6667, 0.218], ["Ga", 0.3333, 0.1667, 0.218], ["Ga", 0.5, 0.5, 0.218], ["Ga", 0.6667, 0.8333, 0.218], ["Ga", 0.5, 0.0, 0.218], ["Ga", 0.6667, 0.3333, 0.218], ["Ga", 0.8333, 0.6667, 0.218], ["Ga", 0.8333, 0.1667, 0.218], ["N", 0.1667, 0.6667, 0.2314], ["N", 0.3333, 1.0, 0.2314], ["N", 0.1667, 0.1667, 0.2314], ["N", 0.3333, 0.5, 0.2314], ["N", 0.5, 0.8333, 0.2314], ["N", 0.5, 0.3333, 0.2314], ["N", 0.6667, 0.6667, 0.2314], ["N", 0.8333, 1.0, 0.2314], ["N", 0.6667, 0.1667, 0.2314], ["N", 0.8333, 0.5, 0.2314], ["N", 0.0, 0.8333, 0.2314], ["N", 1.0, 0.3333, 0.2314], ["H", 0.3333, 1.0, 0.2528], ["H", 0.1667, 0.1667, 0.2528], ["H", 0.3333, 0.5, 0.2528], ["H", 0.5, 0.8333, 0.2528], ["H", 0.6667, 0.6667, 0.2528], ["H", 0.6667, 0.1667, 0.2528], ["H", 0.8333, 0.5, 0.2528], ["H", 0.0, 0.8333, 0.2528], ["H", 1.0, 0.3333, 0.2528], ["O", 0.6377, 0.9641, 0.7951], ["O", 0.1588, 0.9666, 0.969], ["O", 0.2482, 0.8155, 0.7293], ["O", 0.3091, 0.5236, 0.664], ["O", 0.1467, 0.9514, 0.838], ["O", 0.1087, 0.7371, 0.8123], ["P", 0.1231, 0.048, 0.7802], ["P", 0.0674, 0.9109, 0.6462], ["O", 0.5252, 0.2793, 0.7726], ["O", 0.4949, 0.7098, 0.8111], ["O", 0.6237, 0.1622, 0.8641], ["O", 0.4973, 0.9736, 0.6277], ["O", 0.3395, 0.6495, 0.9637], ["O", 0.6579, 0.6788, 0.8512], ["P", 0.3006, 0.653, 0.6532], ["O", 0.9876, 0.0018, 0.7933], ["P", 0.019, 0.3473, 0.8168], ["P", 0.9301, 0.5194, 0.7331], ["O", 0.8482, 0.2038, 0.6279], ["O", 0.2787, 0.2527, 0.8603], ["O", 0.7084, 0.3238, 0.6247], ["O", 0.8569, 0.3795, 0.6671], ["O", 0.8949, 0.8944, 0.9599], ["Hf", 0.1803, 0.7668, 0.7715], ["O", 0.8891, 0.3049, 0.9266], ["O", 0.1239, 0.3215, 0.8873], ["O", 0.363, 0.0122, 0.8716], ["P", 0.3694, 0.5471, 0.9452], ["Hf", 0.3419, 0.3144, 0.7595], ["O", 0.4669, 0.0925, 0.8115], ["O", 0.2143, 0.3959, 0.7438], ["O", 0.0037, 0.4246, 0.7382], ["O", 0.3463, 0.3253, 0.6669], ["P", 0.3313, 0.4142, 0.6452], ["O", 0.0212, 0.4757, 0.8238], ["O", 0.9663, 0.932, 0.6268], ["P", 0.5079, 0.0141, 0.8727], ["O", 0.1427, 0.1347, 0.9361], ["O", 0.8614, 0.6228, 0.6289], ["Hf", 0.5825, 0.2688, 0.725], ["O", 0.5068, 0.9227, 0.8487], ["O", 0.6262, 0.8662, 0.9603], ["O", 0.9029, 0.0695, 0.9041], ["O", 0.5433, 0.7416, 0.7648], ["O", 0.7646, 0.0035, 0.858], ["O", 0.1978, 0.586, 0.7704], ["O", 0.4213, 0.0703, 0.7335], ["O", 0.9096, 0.679, 0.9666], ["Hf", 0.6832, 0.0963, 0.8281], ["O", 0.7371, 0.9416, 0.7121], ["O", 0.7261, 0.337, 0.9606], ["O", 0.2667, 0.7631, 0.9186], ["O", 0.6421, 0.0139, 0.6705], ["O", 0.9971, 0.8011, 0.6691], ["O", 0.1447, 0.3373, 0.8334], ["Hf", 0.3801, 0.157, 0.6642], ["O", 0.9071, 0.7362, 0.8366], ["P", 0.7381, 0.5478, 0.91], ["P", 0.8826, 0.014, 0.8746], ["O", 0.4179, 0.4876, 0.784], ["O", 0.9893, 0.6333, 0.7549], ["O", 0.0185, 0.8202, 0.9226], ["P", 0.5606, 0.2519, 0.8022], ["O", 0.8152, 0.6207, 0.8815], ["O", 0.6869, 0.1482, 0.7162], ["O", 0.299, 0.6523, 0.6219], ["P", 0.7984, 0.7207, 0.8596], ["O", 0.7068, 0.2729, 0.8053], ["O", 0.9915, 0.208, 0.9708], ["O", 0.164, 0.9351, 0.7744], ["O", 0.7625, 0.6799, 0.9284], ["O", 0.4633, 0.4996, 0.6275], ["O", 0.512, 0.3203, 0.8242], ["O", 0.85, 0.5069, 0.921], ["O", 0.99, 0.491, 0.9619], ["O", 0.0994, 0.743, 0.8655], ["O", 0.5544, 0.2589, 0.6847], ["O", 0.1788, 0.6552, 0.666], ["P", 0.9066, 0.7796, 0.9449], ["O", 0.2546, 0.1637, 0.7993], ["P", 0.8415, 0.3343, 0.6369], ["O", 0.4182, 0.9366, 0.9647], ["O", 0.2252, 0.4158, 0.9413], ["P", 0.147, 0.2623, 0.861], ["Hf", 0.042, 0.2427, 0.929], ["O", 0.3633, 0.2039, 0.9636], ["P", 0.653, 0.0055, 0.7064], ["O", 0.9612, 0.5792, 0.7036], ["Hf", 0.9702, 0.6074, 0.6608], ["P", 0.5463, 0.6305, 0.7885], ["P", 0.2423, 0.0872, 0.9472], ["Hf", 0.4676, 0.8395, 0.9362], ["O", 0.2007, 0.3383, 0.6269], ["O", 0.1652, 0.0502, 0.6594], ["O", 0.5302, 0.9726, 0.9019], ["P", 0.5646, 0.9124, 0.6466], ["O", 0.5947, 0.4365, 0.9086], ["O", 0.2943, 0.0415, 0.9224], ["O", 0.4659, 0.5087, 0.9614], ["O", 0.4511, 0.3441, 0.727], ["O", 0.162, 0.1345, 0.7527], ["O", 0.4434, 0.7804, 0.6629], ["O", 0.1492, 0.8553, 0.6276], ["Hf", 0.3339, 0.1337, 0.8364], ["P", 0.5114, 0.8235, 0.7885], ["O", 0.3863, 0.8386, 0.7831], ["O", 0.4074, 0.1735, 0.6243], ["P", 0.3678, 0.9404, 0.7153], ["O", 0.7758, 0.4219, 0.7369], ["O", 0.4385, 0.6385, 0.9201], ["P", 0.1249, 0.4408, 0.7589], ["O", 0.0551, 0.3343, 0.7844], ["O", 0.6488, 0.8633, 0.6296], ["O", 0.3395, 0.9704, 0.6854], ["O", 0.0242, 0.105, 0.8579], ["O", 0.6815, 0.6406, 0.7915], ["Hf", 0.1959, 0.8596, 0.9005], ["O", 0.9809, 0.4678, 0.6249], ["P", 0.8614, 0.4049, 0.9436], ["O", 0.893, 0.2064, 0.8228], ["O", 0.49, 0.902, 0.7135], ["O", 0.8787, 0.8685, 0.8762], ["P", 0.072, 0.7915, 0.8376]]}, "definitions": "The barrier for holes is the channel's valence edge less the insulator's, and that for electrons is the insulator's conduction edge less the channel's. By our own rule, the glass's valence edge passes over one filled level for every 20 anions, which in oxides usually puts it 0.2 to 0.7 eV under the highest, and with nitrogen can put it further. Its conduction edge passes over up to as many empty levels that are spread over fewer than ten atoms.", "run_times": ["r²SCAN and HSE06 on the channel's crystal (4 atoms): 11 s on 16 vCPUs (Intel Xeon).", "melt, quench and vibrations of the glass with PET-MAD, 6 runs (107 atoms): 994 to 3,502 s each on 4 vCPUs (AMD EPYC, Intel Xeon).", "r²SCAN relaxation of the glass in the DFT code, 6 runs (107 atoms): 301 to 985 s each on 16 vCPUs (AMD EPYC, Intel Xeon).", "levels of the glass in the DFT code, once with HSE06 and twice with dielectric-dependent PBE0, 6 runs (107 atoms): 343 to 1,251 s each on 16 vCPUs (AMD EPYC, Intel Xeon).", "melt and quench of the insulator on the channel with PET-MAD, 10 runs (291 atoms): 804 to 2,392 s each on 16 vCPUs (AMD EPYC, Intel Xeon).", "r²SCAN relaxation of the stack in the DFT code, 10 runs (381 atoms): 483 to 1,028 s each on 16 vCPUs (AMD EPYC, Intel Xeon)."]}